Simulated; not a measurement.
{"formula": "CeAu2ZnGe", "space_group": "I4mm", "property": "magnetic ground state among collinear orders", "method": {"name": "r²SCAN", "program": "dft", "known_error": "On compounds of Ce, Yb and the actinides in our tests, it told rightly whether a magnet has a net moment or is an antiferromagnet in 29 of 41, and gave moments to 30 of 43 that have no magnetic order. Its competing phases and elements may have used any of our builds. Put on one zero, their energies agreed within 0.13 meV per atom in nine of ten, but about one magnetic run in fifty ended in another state."}, "notes": ["The moments are spins alone, and a site's is that within a sphere whose radius is about 0.4 of its atom's shortest bond.", "The values with spin–orbit coupling rest on a further run, with no atom moved and the spins started along c. All the others leave it out. A small change in Ce's spin doesn't show that the coupling matters little.", "r²SCAN leaves the 4f electron of trivalent Ce at the Fermi level, which can make an insulator a metal. A partly filled 4f shell has several states in r²SCAN, and a calculation can end in one that is up to 0.1 eV per atom above the lowest.", "r²SCAN can give a metal moments that are too large, or that the real one lacks, and can choose the wrong order.", "The moment on Ce is the spin alone, without the orbital moment, which opposes the spin and is usually larger."], "caution": "Some of these results are doubtful; see the notes after them.", "structure": {"cell": {"a": 4.463, "c": 10.189}, "sites": [["Ce", "2a", 0, 0, 0], ["Au", "4b", 0, 0.5, 0.2498], ["Zn", "2a", 0, 0, 0.3784], ["Ge", "2a", 0, 0, 0.6147]], "relaxed_in": "r²SCAN", "starting_structure": "a calculated one from the Open Quantum Materials Database"}, "values": {"magnetic_order": "antiferromagnetic", "kind_of_order_is_decided_in_this_method": true, "net_moment_μB_per_formula_unit": 0.0, "site_moments_μB": {"Ce": [1.01, -1.01]}, "with_spin_orbit": {"sizes_of_spin_moments_μB": {"Ce": 1.0}}, "without_it_on_the_same_k_points": {"sizes_of_spin_moments_μB": {"Ce": 1.02}}, "list_of_orders": [{"order": "the ground state's order (spins opposed in all of the Ce–Ce pairs at 4.46 Å and half at 5.99 Å)", "energy_meV_per_magnetic_atom": -6.3}, {"order": "spins opposed in half of the Ce–Ce pairs at 4.46 Å and half at 5.99 Å", "energy_meV_per_magnetic_atom": -3.8}, {"order": "spins opposed in none of the Ce–Ce pairs at 4.46 Å and all at 5.99 Å", "energy_meV_per_magnetic_atom": -2.0}, {"order": "parallel spins", "energy_meV_per_magnetic_atom": 0}]}, "ground_state": {"method": "r²SCAN", "program": "dft", "energy_above_hull_meV_per_atom": 45}, "notes_on_the_results": {"notes": ["By their coarse meshes of k-points, the list's energies can be several meV off.", "Spins are opposed in all of the Ce–Ce pairs at 4.46 Å and in half at 5.99 Å. The spins form alternating (110) layers, 3.2 Å apart.", "This is the lowest state found from five collinear starts. The list's distances and energies, per Ce, are from rougher runs with fewer k-points, on the structure relaxed from parallel spins. With the full k-points, and relaxed only where that promised a gain, this state lies 6.6 meV per Ce below parallel spins. Relaxing this order promised next to no gain, so its structure is the one to which the parallel start relaxed. The list leaves out the state without moments, which lies at +321."]}}